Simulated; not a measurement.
{"formula": "Y7Ir2Te2", "space_group": "Imm2", "property": "electric field gradients and quadrupole couplings", "method": {"name": "r²SCAN", "program": "dft", "known_error": "These runs use's own PAW data, which differ from the ground state's."}, "notes": ["The gradients are for atoms at rest. Vzz is the tensor's principal value of largest size. A coupling is the size of eQVzz/h, for the isotope's tabulated quadrupole moment Q (Stone, IAEA, INDC(NDS)-0833, 2021). A site's number counts its element's sites in the structure's order.", "Spin–orbit coupling is left out, which can move the gradients at and beside Ir and Te. In our tests it moved some heavy elements' by next to nothing, and Bi's in Bi₂Se₃ by over half."], "caution": "Some of these results are doubtful; see the notes after them.", "structure": {"cell": {"a": 3.969, "b": 15.741, "c": 9.519}, "sites": [["Y", "2a", 0, 0, 0], ["Y", "4d", 0, 0.1305, 0.4135], ["Y", "4d", 0, 0.3141, 0.6241], ["Y", "4d", 0, 0.3547, 0.2677], ["Ir", "4d", 0, 0.2392, 0.9247], ["Te", "2a", 0, 0, 0.6615], ["Te", "2b", 0, 0.5, 0.759]], "relaxed_in": "r²SCAN", "starting_structure": "a calculated one, made by putting other elements into a structure from the Materials Project or the Crystallography Open Database and relaxing it with the learned potential PET-OMat"}, "values": {"sites": {"Y1": {"Vzz_1e21_V_per_m2": -4.01, "asymmetry": 0.96}, "Y2": {"Vzz_1e21_V_per_m2": 6.14, "asymmetry": 0.38}, "Y3": {"Vzz_1e21_V_per_m2": 4.63, "asymmetry": 0.38}, "Y4": {"Vzz_1e21_V_per_m2": 2.35, "asymmetry": 0.66}, "Ir": {"Vzz_1e21_V_per_m2": 27.6, "asymmetry": 0.45, "Vzz_axis": "along a", "isotope": "191Ir", "quadrupole_coupling_size_MHz": 544, "highest_NQR_line_MHz": 281}, "Te1": {"Vzz_1e21_V_per_m2": -9.69, "asymmetry": 0.03}, "Te2": {"Vzz_1e21_V_per_m2": -2.89, "asymmetry": 0.95}}}, "ground_state": {"method": "r²SCAN", "program": "dft", "energy_above_hull_meV_per_atom": 0, "magnetic_order": "none"}, "notes_on_the_results": {"notes": ["By Löwdin's projections in the DFT code, Ir's d orbitals hold 8.12 electrons, and dxy + dx²−y² − (dxz + dyz)/2 − dz² is 0.00, with z along the axis of Vzz. These counts move charge from anions to cations, so they compare only between sites with like neighbours, and to about 0.03 electron. A positive imbalance makes Vzz more positive, but uneven p orbitals, which aren't counted, often outweigh it.", "The gradient at Ir is less sure than the known error says.", "At Y1, Y2, Y3, Y4, Te1 and Te2, a coarser mesh of k-points may change the gradient by up to a quarter, or by 0.04 × 10²¹ V/m² where it is small.", "Where the asymmetry is near 1, Vzz's sign and axis say little."]}, "run_times": {"this_property": ["r²SCAN single point with electric field gradients (11 atoms, 640 k-points): 3.7 min on 4 vCPUs (Intel Xeon).", "r²SCAN single point with electric field gradients on a coarser k-mesh as a check (11 atoms, 320 k-points): 55 s on 4 vCPUs (Intel Xeon).", "r²SCAN single point (11 atoms, 320 k-points): 22 s on 16 vCPUs (AMD EPYC).", "Together these used 24 vCPU-minutes."]}}